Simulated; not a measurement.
{"formula": "Ca2BN2Cl", "space_group": "Pnma", "property": "spin–orbit splittings at the band edges", "method": {"name": "r²SCAN with spin–orbit coupling", "program": "dft", "known_error": "In our tests on 11 semiconductors with no atom heavier than tellurium, r²SCAN's split-off energies were typically 5% under the measured ones (in Carrier and Wei, arXiv:cond-mat/0403409), while its gaps are usually too narrow, and its spin splittings have had only one test against measurement (Sakano et al., arXiv:1205.3005)."}, "notes": ["The bands, and so the gap, were made self-consistent with spin–orbit coupling, with no atom moved.", "The crystal has an inversion, which with time reversal keeps every level twofold, so no band's spins are split.", "Coordinates of k are in the reciprocal axes of the conventional cell.", "The remaining notes are on the crystal's structure and ground state.", "The gap in r²SCAN is typically 20 to 30% too narrow, by our tests."], "structure": {"cell": {"a": 11.639, "b": 3.889, "c": 8.989}, "sites": [["Ca", "4c", 0.0898, 0.25, 0.1091], ["Ca", "4c", 0.17, 0.25, 0.5502], ["B", "4c", 0.3346, 0.25, 0.3185], ["N", "4c", 0.2871, 0.25, 0.1837], ["N", "4c", 0.3775, 0.25, 0.4575], ["Cl", "4c", 0.4387, 0.25, 0.8471]], "relaxed_in": "r²SCAN", "starting_structure": "a measured one from the Crystallography Open Database"}, "values": {"r²SCAN_gap_without_the_coupling_eV": 3.89, "r²SCAN_gap_with_the_coupling_eV": 3.89, "valence_top_at": "zone-boundary point k = (0, 0.5, 0.5)", "conduction_bottom_at": "Γ", "valence_spin_splitting_meV": 0, "valence_spin_splitting_coefficient_α_eV_Å": 0, "conduction_spin_splitting_meV": 0, "conduction_spin_splitting_coefficient_α_eV_Å": 0}, "measured": ["Measured: band gap 3.99 eV (powder, diffuse reflectance)."], "ground_state": {"method": "r²SCAN", "program": "dft", "energy_above_hull_meV_per_atom": 0, "magnetic_order": "none"}, "notes_on_the_results": {"notes": ["Without the coupling, neither edge is a threefold level that lies clear of the other bands, so no split-off energy is given."]}, "run_times": {"this_property": ["r²SCAN+SOC single point with band energies (24 atoms, 24 k-points, with a search for the band edges over many further k-points): 47 s on 16 vCPUs (AMD EPYC)."]}}